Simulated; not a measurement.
{"formula": "Ni2As2O7", "space_group": "C2/m", "property": "dielectric response", "method": {"name": "r²SCAN+U (U = 2.4 eV on Ni) finite displacements for the vibrations and the Born charges, by forces and Berry phases, and HSE06 perturbation theory for the electronic permittivity, at 0 K, in its magnetic order", "program": "dft", "known_error": "In our tests of this method on magnetic insulators in which HSE06 gave a value, most of them with a U, the electronic permittivity was typically 5% from the measured one (12 crystals, whose mean errors reached 10%), and the static one typically 7% (15, many measured at room temperature, whose mean errors reached 21%)."}, "notes": ["The indices and the reflectance, at normal incidence, hold well below the gap and above the vibrations, and the polarisability is by Clausius and Mossotti's relation. A single permittivity is a mean over directions, and the single index and the reflectance follow from the mean electronic permittivity. The principal indices are listed lowest first, and the birefringence is their spread.", "Tensors have x along a and y in the plane of a and b, and a Born tensor is that of the atom at its site's listed position, with a row for each direction of the field. An element's sites are numbered in the structure's order.", "The listed frequencies are harmonic, at Γ and transverse, with each degenerate set given once, and a negative one is imaginary. Stability away from Γ wasn't calculated.", "The remaining notes are on the crystal's structure and ground state.", "A real form can lie above another if it is made at high pressure or temperature. DFT can also misrank two forms, as r²SCAN puts rutile above anatase, and hcp Co above bcc.", "In our tests on oxides of divalent Mn or Ni, the gap in r²SCAN with a U was mostly too narrow, by up to 1.8 eV.", "r²SCAN+U can choose the wrong magnetic order, or give one to a crystal that really has none."], "caution": "Some of these results are doubtful; see the notes after them.", "values": {"static_permittivity": null, "electronic_permittivity": 3.5, "ionic_permittivity": null, "refractive_index": 1.87, "principal_refractive_indices": [1.861, 1.865, 1.888], "birefringence": 0.028, "reflectance_below_the_gap": 0.092, "electronic_polarisability_Å3_per_formula_unit": 13.9, "static_permittivity_tensor": null, "electronic_permittivity_tensor": [[3.57, 0, 0.01], [0, 3.46, 0], [0.01, 0, 3.48]], "born_charges_e": [{"site": "Ni", "mean": 2.34, "tensor": [[2.41, 0, 0.03], [0, 2.33, 0], [0.03, 0, 2.26]]}, {"site": "As", "mean": 4.13, "tensor": [[4.92, 0, -0.2], [0, 3.6, 0], [-0.24, 0, 3.88]]}, {"site": "O1", "mean": -2.2, "tensor": [[-4.26, 0, 0.93], [0, -1.03, 0], [0.93, 0, -1.31]]}, {"site": "O2", "mean": -1.92, "tensor": [[-1.83, 0, -0.48], [0, -1.54, 0], [-0.45, 0, -2.37]]}, {"site": "O3", "mean": -1.72, "tensor": [[-1.68, 0.1, 0.1], [0.11, -1.94, 0.62], [0.1, 0.62, -1.56]]}], "infrared_active_frequencies_cm-1": [-90, -57, 169, 206, 229, 263, 295, 322, 398, 429, 506, 788, 798, 822, 1030], "permittivity_that_each_adds": null, "other_optical_frequencies_cm-1": [152, 166, 192, 194, 260, 323, 326, 342, 367, 369, 457, 505, 835, 860, 869], "highest_polar_longitudinal_frequency_cm-1": 1101}, "structure": {"cell": {"a": 6.466, "b": 8.506, "c": 4.752, "beta": 101.93}, "sites": [["Ni", "4g", 0, 0.3123, 0], ["As", "4i", 0.2381, 0, 0.4014], ["O", "2c", 0, 0, 0.5], ["O", "4i", 0.402, 0, 0.7286], ["O", "8j", 0.2385, 0.1668, 0.2131]], "relaxed_in": "r²SCAN+U (U = 2.4 eV on Ni)", "starting_structure": "a calculated one from the Materials Project"}, "ground_state": {"method": "r²SCAN+U", "program": "dft", "energy_above_hull_meV_per_atom": 34, "magnetic_order": "antiferromagnetic"}, "notes_on_the_results": {"notes": ["Perturbation theory here doesn't take r²SCAN with spin, so the electronic permittivity is HSE06's, on the same structure. The field's k-mesh was a little too coarse. So HSE06's response is corrected by half of the change that PBEsol+U shows from that mesh to a converged one, since HSE06's electronic permittivity changed by about that share in our tests. Uncorrected, the mean electronic permittivity is 3.48.", "The static permittivity is too unsure to count as a result. A vibration at Γ is imaginary, at 90i cm⁻¹, so in r²SCAN+U the crystal would distort, unless zero-point motion or heat holds it. The ions' response holds only at a minimum. Moving the atoms along the vibration at 90i cm⁻¹ would lower the space group to Cm. From the electrons and the real vibrations alone, the static permittivity would be 6.11 along b, and from 7.11 to 12.2 in the plane of a and c, with a mean of 8.47.", "The lowest optical vibration's kinetic energy is 89% O, and the highest one's 96% O.", "By site, the lowest vibration's kinetic energy is 61% O1 and 26% O2.", "The structure's symmetry forbids piezoelectricity.", "For comparison, the crystal was relaxed again and calculated wholly in PBEsol, with a U of 6.2 eV on Ni. Its volume there is 0.1% smaller. That gives a mean electronic permittivity of 4.02 and no firm static one, with the lowest vibration at 110i cm⁻¹. That relaxation, and any run in PBEsol with phonons or Berry phases, count in this record's times, but not in its values.", "The remaining notes are on the crystal's structure and ground state.", "Another structure of this formula, a measured one (COD 2104873) in space group P1, lies 9 meV per atom below the crystal."]}, "run_times": {"this_property": ["r²SCAN+U finite-difference Γ-point phonons with their ground state (22 atoms, 45 k-points, spin-polarised): 19 min on 16 vCPUs (AMD EPYC).", "r²SCAN+U single point with Berry-phase polarisation, 21 runs (22 atoms, 75 k-points, spin-polarised): 54 s to 2.5 min each on 16 vCPUs (AMD EPYC), summing to 43 min.", "HSE06 single point (22 atoms, 12 k-points, spin-polarised): 27 s on 16 vCPUs (AMD EPYC).", "HSE06 DFPT permittivity and Born charges with their ground state (22 atoms, 12 k-points, spin-polarised): 35 min on 16 vCPUs (AMD EPYC).", "PBEsol+U single point (22 atoms, 45 k-points, spin-polarised): 15 s on 4 vCPUs (AMD EPYC).", "PBEsol+U single point, 2 runs (22 atoms, 144 k-points, spin-polarised): 13 to 16 s each on 16 vCPUs (AMD EPYC).", "PBEsol+U single point with band energies, 4 runs (22 atoms, 144 k-points, spin-polarised): from 15 s (bands at 10 k-points) to 26 s (bands at 89 k-points) on 16 vCPUs, summing to 85 s.", "PBEsol+U DFPT permittivity and Born charges with their ground state, 2 runs (22 atoms, spin-polarised): 1.7 min (12 k-points) and 7.3 min (45 k-points, 288-point k-mesh for the field's response in a reduced basis) on 16 vCPUs (AMD EPYC).", "PBEsol+U relaxation (22 atoms, 45 k-points, spin-polarised, 7 steps): 14 s on 16 vCPUs (Intel Xeon).", "PBEsol+U DFPT Γ-point phonons, permittivity and Born charges with their ground state (22 atoms, 75 k-points, 144-point k-mesh for the field's response in a reduced basis, spin-polarised): 31 min on 16 vCPUs (AMD EPYC).", "Together these used 37 vCPU-hours."]}}